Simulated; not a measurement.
{"formula": "MnNi2PdN", "space_group": "P4/mmm", "property": "orbital make-up of the electronic states", "method": {"name": "r²SCAN, with Löwdin's projections of the states", "program": "our DFT code", "known_error": "In our tests on 61 crystals, our DFT code and VASP agreed within 0.05 eV on a centre and 1 point on a share nine times in ten, but another choice of orbitals often changes a share by 10 to 60% of itself, and typically moves a centre by 0.1 eV, or by 0.3 for an early metal's d and 0.7 for a metal's p."}, "notes": ["Our DFT code projects the states on free atoms' orbitals, made orthogonal by Löwdin's method, and our own script averages over energy, so counts and shares are approximate.", "A shell's centre is the mean energy of the middle 80% of its filled states, over all its element's atoms, and its marks are the means around their 10% and 90% points. Its count includes its share of the bonds, so a formally empty shell has one too.", "What a shell has below the lowest energy that is counted, as in the 2s bands of N, O and F, is left out, so its count can be short.", "Energies are from the Fermi level, and states are counted down to −12 eV. A shell may have gaps between its marks, so its centre is a mean and needn't be a level. Weight in a distant band can pull a mark far out, and the centre too.", "Densities of states are of both spins, and are converged to about 5%, except beside narrow peaks and in dips. Those at the Fermi level are averaged over about 0.1 eV, so beside a steep edge they take in its tail.", "The rest of the states lies in shells that aren't named, such as most elements' outer s, or in no orbital, as between the atoms. Most metals' empty p shells aren't projected on, so their neighbours' counts and shares take in part of that weight.", "The remaining notes are on the crystal's structure and ground state.", "r²SCAN can give a metal moments that are too large, or that the real one lacks, and can choose the wrong order."], "caution": "The crystal's structure or ground state is in some doubt; see the notes after the results.", "values": {"filled_shells": {"Mn 3d": {"electrons_per_atom": 5.4, "centre_eV": -2.93, "lower_mark_eV": -5.5, "upper_mark_eV": -1.0}, "Ni 3d": {"electrons_per_atom": 8.7, "centre_eV": -1.84, "lower_mark_eV": -4.3, "upper_mark_eV": -0.5}, "Pd 4d": {"electrons_per_atom": 9.4, "centre_eV": -2.84, "lower_mark_eV": -4.3, "upper_mark_eV": -1.0}, "N 2p": {"electrons_per_atom": 4.4, "centre_eV": -6.12, "lower_mark_eV": -7.7, "upper_mark_eV": -1.8}}, "states_at_the_fermi_level_per_eV_per_atom": 0.57, "mean_states_per_eV_per_atom_in_ranges_from_the_fermi_level": {"−1.5 to 0 eV": 1.57, "−0.3 to 0 eV": 0.88, "0 to 0.3 eV": 0.55, "0 to 1.5 eV": 0.33}, "shares_at_the_fermi_level_percent": {"Ni 3d": 60, "Pd 4d": 12, "N 2p": 10, "Mn 3d": 8, "the rest": 10}, "states_at_the_fermi_level_per_eV_per_atom_of_its_element": {"Mn 3d": 0.23, "Ni 3d": 0.85, "Pd 4d": 0.34, "N 2p": 0.27}}, "structure": {"cell": {"a": 3.784, "c": 3.939}, "sites": [["Mn", "1a", 0, 0, 0], ["Ni", "2e", 0, 0.5, 0.5], ["Pd", "1c", 0.5, 0.5, 0], ["N", "1b", 0, 0, 0.5]], "relaxed_in": "r²SCAN", "starting_structure": "a calculated one from the Alexandria database"}, "ground_state": {"method": "r²SCAN", "program": "our DFT code", "energy_above_hull_meV_per_atom": 0, "magnetic_order": "ferromagnetic", "kind_of_order_is_decided_in_this_method": false}, "notes_on_the_results": {"notes": ["Within 1.5 eV of the Fermi level the density of states, per eV and atom and averaged over about 0.1 eV, is highest (2.15) at −1.40 eV. It stays above half of that from −2.38 to −0.23 eV, which reaches beyond those 1.5 eV. Within 1.5 eV of the Fermi level it is lowest (0.12) at +1.10 eV.", "The remaining notes are on the crystal's structure and ground state.", "The magnetic order is undecided, since the lowest states are too close to rank with confidence."]}, "run_times": {"this_property": ["Our DFT code, r²SCAN single point with density of states (5 atoms, 9×9×9 k-mesh, 17×17×17 k-mesh for the density of states, spin-polarised): 19 s on 16 vCPUs (AMD EPYC)."]}}